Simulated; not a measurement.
{"formula": "KFeCr2O8", "space_group": "C2/m", "property": "orbital make-up of the electronic states", "method": {"name": "r²SCAN+U (U = 2.5 eV on Fe and 1 eV on Cr), with Löwdin's projections of the states", "program": "our DFT code", "known_error": "In our tests on eleven compounds of Cr to Ni, VASP's U, which acts on other orbitals than our DFT code's, gave the d states 1 to 9 points more of the valence edge, in one made the lowest empty state another band's, and moved the d states' centre up by up to 0.4 eV and the anion's p down by up to 0.6 in the five where those were compared, while another choice of orbitals often changes a share by 10 to 60% of itself."}, "notes": ["Our DFT code projects the states on free atoms' orbitals, made orthogonal by Löwdin's method, and our own script averages over energy, so counts and shares are approximate.", "A shell's centre is the mean energy of the middle 80% of its filled states, over all its element's atoms, and its marks are the means around their 10% and 90% points. Its count includes its share of the bonds, so a formally empty shell has one too.", "What a shell has below the lowest energy that is counted, as in the 2s bands of N, O and F, is left out, so its count can be short.", "Energies are from the valence-band top, and states are counted down to −12 eV, or −17 for K 3p. A shell may have gaps between its marks, so its centre is a mean and needn't be a level. Weight in a distant band can pull a mark far out, and the centre too.", "The U lowers the filled states of the shell that it acts on and raises the empty ones, so these figures depend on its size.", "The shares of the highest filled and the lowest empty state are means over any states that are degenerate with them. Those within 0.3 eV can differ, since a flatter band nearby can outweigh that state.", "The rest of the states lies in shells that aren't named, such as most elements' outer s, or in no orbital, as between the atoms. Most metals' empty p shells aren't projected on, so their neighbours' counts and shares take in part of that weight.", "The remaining notes are on the crystal's structure and ground state.", "In our tests on oxides, the gap in r²SCAN with a U missed measured ones by 0.5 eV on average, and was about as often too wide as too narrow.", "r²SCAN+U can choose the wrong magnetic order, or give one to a crystal that really has none."], "values": {"filled_shells": {"K 3p": {"electrons_per_atom": 6.0, "centre_eV": -10.83, "lower_mark_eV": -10.9, "upper_mark_eV": -10.8}, "Fe 3d": {"electrons_per_atom": 5.6, "centre_eV": -5.61, "lower_mark_eV": -6.8, "upper_mark_eV": -1.7}, "Cr 3d": {"electrons_per_atom": 3.9, "centre_eV": -3.72, "lower_mark_eV": -4.8, "upper_mark_eV": -2.5}, "O 2p": {"electrons_per_atom": 4.7, "centre_eV": -2.27, "lower_mark_eV": -4.6, "upper_mark_eV": -0.5}}, "shares_within_0.3_eV_of_the_valence_band_top_percent": {"O 2p": 88, "Fe 3d": 8, "Cr 3d": 2, "the rest": 2}, "shares_within_0.3_eV_of_the_conduction_band_bottom_percent": {"Fe 3d": 44, "Cr 3d": 34, "O 2p": 19, "the rest": 4}, "shares_of_the_highest_filled_state_percent": {"O 2p": 93, "Fe 3d": 5, "Cr 3d": 1, "the rest": 1}, "shares_of_the_lowest_empty_state_percent": {"Fe 3d": 50, "Cr 3d": 32, "O 2p": 16, "the rest": 3}}, "structure": {"cell": {"a": 8.64, "b": 5.496, "c": 7.682, "beta": 94.9}, "sites": [["K", "2a", 0, 0, 0], ["Fe", "2c", 0, 0, 0.5], ["Cr", "4i", 0.3743, 0, 0.7074], ["O", "4i", 0.2284, 0, 0.5568], ["O", "4i", 0.3152, 0, 0.8986], ["O", "8j", 0.0191, 0.2513, 0.3156]], "relaxed_in": "r²SCAN+U (U = 2.5 eV on Fe and 1 eV on Cr)", "starting_structure": "a calculated one from the Materials Project"}, "ground_state": {"method": "r²SCAN+U", "program": "our DFT code", "energy_above_hull_meV_per_atom": 0, "magnetic_order": "antiferromagnetic"}, "notes_on_the_results": {"notes": ["The highest energy at which K 3p holds most of the states is −10.76 eV, and the next band begins 3.90 eV above that."]}, "run_times": {"this_property": ["Our DFT code, r²SCAN+U single point with density of states (24 atoms, 60 k-points, 560-point k-mesh for the density of states, spin-polarised): 2.4 min on 16 vCPUs (AMD EPYC)."]}}